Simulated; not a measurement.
{"formula": "La2ZnCrO6", "space_group": "P-1", "property": "dielectric response", "method": {"name": "r²SCAN+U (U = 1 eV on Cr) finite displacements for the vibrations and the Born charges, by forces and Berry phases, and HSE06 perturbation theory for the electronic permittivity, at 0 K, in its magnetic order", "program": "dft", "known_error": "In our tests of this method on magnetic insulators in which HSE06 gave a value, most of them with a U, the electronic permittivity was typically 5% from the measured one (12 crystals, whose mean errors reached 10%), and the static one typically 7% (15, many measured at room temperature, whose mean errors reached 21%)."}, "notes": ["Perturbation theory here doesn't take r²SCAN with spin, so the electronic permittivity is HSE06's, on the same structure.", "The indices and the reflectance, at normal incidence, hold well below the gap and above the vibrations, and the polarisability is by Clausius and Mossotti's relation. A single permittivity is a mean over directions, and the single index and the reflectance follow from the mean electronic permittivity. The principal indices are listed lowest first, and the birefringence is their spread.", "Tensors have x along a and y in the plane of a and b, and a Born tensor is that of the atom at its site's listed position, with a row for each direction of the field. An element's sites are numbered in the structure's order.", "The listed frequencies are harmonic, at Γ and transverse, with each degenerate set given once. Stability away from Γ wasn't calculated.", "The remaining notes are on the crystal's structure and ground state.", "r²SCAN+U can choose the wrong magnetic order, or give one to a crystal that really has none.", "With a U, an order of the d orbitals can distort a crystal far more than it really does."], "caution": "Some of these results are doubtful; see the notes after them.", "structure": {"cell": {"a": 5.457, "b": 5.508, "c": 5.512, "alpha": 60.28, "beta": 60.83, "gamma": 89.87}, "sites": [["La", "2i", 0.2424, 0.7419, 0.5067], ["Zn", "1a", 0, 0, 0], ["Cr", "1e", 0.5, 0.5, 0], ["O", "2i", 0.2102, 0.3031, 0.0087], ["O", "2i", 0.2218, 0.306, 0.4876], ["O", "2i", 0.3421, 0.817, 0.9246]], "relaxed_in": "r²SCAN+U (U = 1 eV on Cr)", "starting_structure": "a calculated one from the Alexandria database"}, "values": {"static_permittivity": 36.1, "electronic_permittivity": 5.17, "ionic_permittivity": 31.0, "refractive_index": 2.27, "principal_refractive_indices": [2.208, 2.291, 2.324], "birefringence": 0.116, "reflectance_below_the_gap": 0.152, "electronic_polarisability_Å3_per_formula_unit": 16.6, "static_permittivity_tensor": [[46.1, 2.1, 9.6], [2.1, 34.2, 1.7], [9.6, 1.7, 28.1]], "electronic_permittivity_tensor": [[5.29, 0.06, -0.04], [0.06, 5.32, -0.12], [-0.04, -0.12, 4.91]], "born_charges_e": [{"site": "La", "mean": 4.34, "tensor": [[4.25, 0.05, -0.09], [0.36, 4.33, -0.27], [-0.22, -0.03, 4.42]]}, {"site": "Zn", "mean": 2.84, "tensor": [[2.86, 0.17, -0.06], [-0.19, 2.96, 0], [0.06, -0.16, 2.7]]}, {"site": "Cr", "mean": 4.97, "tensor": [[5.7, 0.34, -0.11], [-0.36, 5.51, -0.29], [0.06, -0.39, 3.69]]}, {"site": "O1", "mean": -2.81, "tensor": [[-3.5, -0.72, 0.08], [-0.62, -2.68, 0.03], [-0.01, 0.07, -2.26]]}, {"site": "O2", "mean": -2.6, "tensor": [[-2.29, -0.11, 0.19], [-0.06, -2.39, -0.24], [0.19, -0.26, -3.12]]}, {"site": "O3", "mean": -2.82, "tensor": [[-2.74, 0.53, -0.09], [0.6, -3.5, 0.62], [-0.02, 0.49, -2.24]]}], "infrared_active_frequencies_cm-1": [123, 154, 164, 194, 201, 235, 246, 268, 350, 366, 390, 416, 529, 539, 574], "permittivity_that_each_adds": [10.9, 2.04, 1.94, 2.7, 4.39, 3.46, 0.84, 0.13, 1.23, 1.16, 0.18, 0.81, 0.48, 0.4, 0.28], "other_optical_frequencies_cm-1": [81, 94, 133, 150, 154, 285, 388, 400, 450, 455, 496, 708], "highest_polar_longitudinal_frequency_cm-1": 713}, "ground_state": {"method": "r²SCAN+U", "program": "dft", "energy_above_hull_meV_per_atom": 21, "magnetic_order": "antiferromagnetic", "kind_of_order_is_decided_in_this_method": false}, "notes_on_the_results": {"notes": ["Of the 31.0 that the ions add to the mean permittivity, 10.9 comes from the vibration at 123 cm⁻¹ (kinetic energy 54% O and 35% La), 4.39 from that at 201 cm⁻¹ (51% O and 43% Zn) and 3.46 from that at 235 cm⁻¹ (46% Zn and 44% O). The polar vibrations' mean frequency, weighted by what each adds and taken over inverse squares, is 163 cm⁻¹.", "The lowest optical vibration's kinetic energy is 93% O, and the highest one's 100% O.", "Where the gap without exact exchange is narrow or closed, as it is here, HSE06's electronic permittivity can be far off.", "The structure's symmetry forbids piezoelectricity.", "For comparison, the crystal was relaxed again and calculated wholly in PBEsol, with a U of 2.8 eV on Cr. Its volume there is 1.6% smaller. Its gap on the k-mesh is then 0.83 eV. That gives a mean electronic permittivity of 6.65 and a static one of 36.8, with the lowest vibration at 90 cm⁻¹. That relaxation, and any run in PBEsol with phonons or Berry phases, count in this record's times, but not in its values.", "The remaining notes are on the crystal's structure and ground state.", "The crystal's relaxation began in space group R-3 with 10 atoms in the primitive cell, and didn't keep that symmetry.", "The magnetic order is undecided, since the lowest states are too close to rank with confidence.", "The gap depends on the order: in r²SCAN+U and on the same k-points, another state, with a net moment of 2.0 μB per formula unit, has a gap that is 0.21 eV narrower.", "In our tests on oxides of tetravalent or pentavalent Cr, so narrow a gap in r²SCAN with a U was typically a quarter of HSE06's. So it may be several times too narrow, though the only one that we could set against measurement was too wide."]}, "run_times": {"this_property": ["r²SCAN+U finite-difference Γ-point phonons with their ground state (20 atoms, 108 k-points, spin-polarised): 22 min on 16 vCPUs (Intel Xeon).", "r²SCAN+U single point with Berry-phase polarisation, 31 runs (20 atoms, 196 k-points, spin-polarised): 23 s to 2.6 min each on 16 vCPUs, summing to 49 min.", "HSE06 single point (20 atoms, 32 k-points, spin-polarised): 12 min on 16 vCPUs (Intel Xeon).", "HSE06 DFPT permittivity and Born charges with their ground state (20 atoms, 32 k-points, further k-points of its own for the field's response, spin-polarised): 17 min on 32 vCPUs (Intel Xeon).", "PBEsol+U single point, 4 runs (20 atoms, spin-polarised): from 11 s (24 k-points, light settings) to 27 s (40 k-points) on 4 vCPUs (AMD EPYC), summing to 78 s.", "PBEsol+U single point, 2 runs (20 atoms, spin-polarised): 25 s (192 k-points) and 27 s (196 k-points) on 16 vCPUs (AMD EPYC).", "PBEsol+U search for the lowest filling of the orbitals, 2 runs (20 atoms, 12 k-points, spin-polarised, light settings): 8 s to 2.6 min each on 4 vCPUs (AMD EPYC).", "PBEsol+U relaxation (20 atoms, 96 k-points, spin-polarised, 8 steps): 33 s on 16 vCPUs (AMD EPYC).", "PBEsol+U single point with band energies, 3 runs (20 atoms, 196 k-points, spin-polarised): from 20 s (bands at 15 k-points) to 60 s (bands at 286 k-points) on 16 vCPUs (AMD EPYC), summing to 1.7 min.", "PBEsol+U DFPT Γ-point phonons, permittivity and Born charges with their ground state (20 atoms, 108 k-points, further k-points of its own for the field's response, spin-polarised): 3.6 min on 16 vCPUs (AMD EPYC).", "Together these used 34 vCPU-hours."]}}